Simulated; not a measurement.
{"formula": "Ag6Mo10O33", "space_group": "P-1", "property": "the electronic and static permittivities, Born charges and optical vibrations at Γ", "method": {"name": "the dielectric response, starting from the crystal as relaxed in r²SCAN+D4", "program": "our DFT code", "run_in": "r²SCAN+D4", "as_run": ["Our DFT code calculated the response to a field by perturbation theory in r²SCAN, and the vibrations at Γ from displacements in r²SCAN+D4, for the relaxed crystal."], "by_quantity": ["birefringence: r²SCAN, of the electrons alone, at long wavelengths; in size", "electronic permittivity: r²SCAN", "refractive index: r²SCAN, of the electrons alone, at long wavelengths"], "in_general": "Perturbation theory gives the electronic permittivity and, except in most magnets, the Born charges. Where it can't take the ground state's functional, another stands in. Harmonic vibrations give the ions' part. Against measurements, r²SCAN's electronic permittivity was typically 5% off (HSE06's 2%), at worst 31% high or 66% low, and the top frequency 3%. Across 120 crystals, r²SCAN's static permittivity was typically 4% off below 20, and 21% above. Our DFT code gives the electrons' response and force constants. A repeat uses VASP. Our own scripts take slopes where runs give only forces or Berry phases, impose symmetry and sum rules, find the modes, and apply Gonze and Lee's formulas."}, "notes": ["Our DFT code calculated the response to a field by perturbation theory in r²SCAN, and the vibrations at Γ from displacements in r²SCAN+D4, for the relaxed crystal."], "values": {"electronic_permittivity": "5.1 (in r²SCAN)", "static_permittivity": 17.5, "refractive_index": "2.258 (in r²SCAN)", "birefringence": "0.167 (in r²SCAN)", "lowest_optical_vibration_at_Γ_in_cm⁻¹": 31, "highest_vibration_at_Γ_without_the_longitudinal_shift_in_cm⁻¹": 977, "highest_vibration_at_Γ_with_the_longitudinal_shift_in_cm⁻¹": 979}, "structure": {"cell": {"a": 7.506, "b": 8.104, "c": 11.226, "alpha": 83.81, "beta": 77.31, "gamma": 74.68}, "sites": [["Ag", "2i", 0.1584, 0.4819, 0.2097], ["Ag", "2i", 0.3469, 0.0176, 0.2477], ["Ag", "2i", 0.4926, 0.448, 0.7619], ["Mo", "2i", 0.0686, 0.7626, 0.5074], ["Mo", "2i", 0.1489, 0.2061, 0.9706], ["Mo", "2i", 0.181, -0.0006, 0.6847], ["Mo", "2i", 0.2924, 0.7962, 0.9835], ["Mo", "2i", 0.434, 0.2295, 0.4926], ["O", "1a", 0, 0, 0], ["O", "2i", 0.031, 0.0132, 0.3758], ["O", "2i", 0.0389, 0.6153, 0.6256], ["O", "2i", 0.0964, 0.1734, 0.775], ["O", "2i", 0.1079, 0.666, 0.0209], ["O", "2i", 0.1765, 0.2143, 0.1193], ["O", "2i", 0.1804, 0.6502, 0.3797], ["O", "2i", 0.1848, 0.1767, 0.5198], ["O", "2i", 0.2163, 0.8255, 0.788], ["O", "2i", 0.2553, 0.3574, 0.889], ["O", "2i", 0.2942, 0.8233, 0.5306], ["O", "2i", 0.3273, 0.8011, 0.1307], ["O", "2i", 0.3492, 0.0076, 0.9205], ["O", "2i", 0.3901, 0.3883, 0.5904], ["O", "2i", 0.4033, 0.3284, 0.352], ["O", "2i", 0.4423, 0.0169, 0.622], ["O", "2i", 0.4879, 0.6494, 0.9147]], "relaxed_in": "r²SCAN+D4", "starting_structure": "a calculated one from the Materials Project"}, "notes_on_the_results": {"notes": ["Electronic permittivity ε∞, with the ions held: principal values of 4.64, 5.28 and 5.38, with a mean of 5.10. Well below the gap and above the vibrations, the mean gives a refractive index of 2.258, and the birefringence is 0.167.", "Born charges in e, as means over directions, with their range over an element's sites: Ag +1.29 to +1.52, Mo +4.91 to +5.62, O −2.80 to −1.24.", "Static permittivity, with the ions free and the cell held: principal values of 11.1, 14.8 and 26.4, with a mean of 17.5. Of the 12.4 that the ions add to the mean, 1.39 comes from the vibration at 36 cm⁻¹ (kinetic energy 67% Ag, 20% Mo and 13% O). The lowest vibration that adds 0.1 or more is at 35 cm⁻¹ (71% Ag, 17% Mo and 12% O), and adds 0.87. The polar vibrations' mean frequency, weighted by what each adds and taken over inverse squares, is 65 cm⁻¹.", "Optical vibrations at Γ, without the longitudinal shift, run from 31 to 977 cm⁻¹, and number 144. The lowest one's kinetic energy is 75% Ag and 15% Mo, and the highest one's 89% O and 11% Mo. With the field that a long polar wave brings, the highest frequency in any direction is 979 cm⁻¹, and that vibration's kinetic energy is 84% O and 16% Mo."]}, "run_times": {"this_calculation": ["Our DFT code, r²SCAN+D4 finite-difference Γ-point phonons with their ground state (49 atoms, 32 k-points): 93 min on 16 vCPUs (Intel Xeon).", "Our DFT code, r²SCAN DFPT permittivity and Born charges with their ground state (49 atoms, 32 k-points, further k-points of its own for the field's response): 4.8 min on 16 vCPUs (Intel Xeon).", "Together these used 26 vCPU-hours."]}}